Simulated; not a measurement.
{"formula": "SrPt2ZnSi2", "space_group": "P-3m1", "property": "orbital make-up of the electronic states", "method": {"name": "r²SCAN, with Löwdin's projections of the states", "program": "our DFT code", "known_error": "In our tests on 61 crystals, our DFT code and VASP agreed within 0.05 eV on a centre and 1 point on a share nine times in ten, but another choice of orbitals often changes a share by 10 to 60% of itself, and typically moves a centre by 0.1 eV, or by 0.3 for an early metal's d and 0.7 for a metal's p."}, "notes": ["Our DFT code projects the states on free atoms' orbitals, made orthogonal by Löwdin's method, and our own script averages over energy, so counts and shares are approximate.", "A shell's centre is the mean energy of the middle 80% of its filled states, over all its element's atoms, and its marks are the means around their 10% and 90% points. Its count includes its share of the bonds, so a formally empty shell has one too.", "In our tests against measurement (in arXiv:1505.05245 and arXiv:2007.11150), r²SCAN put the d states of Zn and Cd 1.6 to 3.2 eV too high.", "Energies are from the Fermi level, and states are counted down to −12 eV, or −17 for Zn 3d and Si 3p. A shell may have gaps between its marks, so its centre is a mean and needn't be a level. Weight in a distant band can pull a mark far out, and the centre too.", "Densities of states are of both spins, and are converged to about 5%, except beside narrow peaks and in dips. Those at the Fermi level are averaged over about 0.1 eV, so beside a steep edge they take in its tail.", "The rest of the states lies in shells that aren't named, such as most elements' outer s, or in no orbital, as between the atoms. Most metals' empty p shells aren't projected on, so their neighbours' counts and shares take in part of that weight.", "The empty d shell of Sr is projected on for the shares, and not for the counts.", "The d shell of Sr is wide enough to take in part of the neighbours' states, so its weight at the Fermi level can be too high.", "These states are calculated without spin–orbit coupling, which would split Pt 5d."], "values": {"filled_shells": {"Pt 5d": {"electrons_per_atom": 9.1, "centre_eV": -4.25, "lower_mark_eV": -6.6, "upper_mark_eV": -2.3}, "Zn 3d": {"electrons_per_atom": 10.0, "centre_eV": -8.03, "lower_mark_eV": -8.5, "upper_mark_eV": -7.0}, "Si 3p": {"electrons_per_atom": 3.3, "centre_eV": -3.93, "lower_mark_eV": -7.5, "upper_mark_eV": -0.7}}, "states_at_the_fermi_level_per_eV_per_atom": 0.28, "mean_states_per_eV_per_atom_in_ranges_from_the_fermi_level": {"−1.5 to 0 eV": 0.35, "−0.3 to 0 eV": 0.3, "0 to 0.3 eV": 0.32, "0 to 1.5 eV": 0.33}, "shares_at_the_fermi_level_percent": {"Si 3p": 41, "Pt 5d": 22, "Sr 4d": 17, "Zn 3d": 1, "the rest": 19}, "states_at_the_fermi_level_per_eV_per_atom_of_its_element": {"Sr 4d": 0.29, "Pt 5d": 0.18, "Zn 3d": 0.015, "Si 3p": 0.34}}, "structure": {"cell": {"a": 4.201, "c": 7.312}, "sites": [["Sr", "1a", 0, 0, 0], ["Pt", "2d", "1/3", "2/3", 0.3288], ["Zn", "1b", 0, 0, 0.5], ["Si", "2d", "1/3", "2/3", 0.6899]], "relaxed_in": "r²SCAN", "starting_structure": "a calculated one from the Alexandria database"}, "ground_state": {"method": "r²SCAN", "program": "our DFT code", "energy_above_hull_meV_per_atom": 74, "magnetic_order": "none"}, "notes_on_the_results": {"notes": ["Within 1.5 eV of the Fermi level the density of states, per eV and atom and averaged over about 0.1 eV, is highest (0.43) at −0.75 eV. Within 1.5 eV of the Fermi level it is lowest (0.28) at the Fermi level."]}, "run_times": {"this_property": ["Our DFT code, r²SCAN single point with density of states, 2 runs (6 atoms, 500 k-points, 2,916-point k-mesh for the density of states): 6 to 11 s each on 16 vCPUs (AMD EPYC).", "Of these, the runs added for the analysis of the shells (methods run: r²SCAN) used 2.9 vCPU-minutes.", "Of these, the runs added for the analysis of the Fermi level (methods run: r²SCAN) used 96 vCPU-seconds.", "A calculation may also rest on runs that weren't added for it."]}}